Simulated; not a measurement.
{"formula": "Ce6Si4S17", "space_group": "P-1", "property": "relaxed structure and formation energy", "method": {"name": "r²SCAN", "program": "dft", "known_error": "On compounds other than oxides and halides in our tests, it missed measured formation enthalpies by 0.06 eV per atom and volumes by 1.6% on average. Its competing phases and elements may have used any of our builds. Put on one zero, their energies agreed within 0.13 meV per atom in nine of ten, but about one magnetic run in fifty ended in another state."}, "notes": ["A learned potential took the relaxation's first steps, and DFT finished it. No distortion of lower symmetry was looked for, except any that an order of spins or orbitals brings, so the crystal may be unstable against one.", "The hull is built from a list of measured and predicted phases of these elements, in the same method. Most of those were relaxed by a learned potential and then loosely by DFT, which in a few left the potential's cell as it was.", "A label such as Ce1 counts that element's sites, in the structure's order.", "The formation energy is relative to fcc Ce, diamond Si and orthorhombic S₈.", "Our list of phases has no other structure of this formula, so none was compared.", "r²SCAN leaves the 4f electron of trivalent Ce at the Fermi level, which can make an insulator a metal. A partly filled 4f shell has several states in r²SCAN, and a calculation can end in one that is up to 0.1 eV per atom above the lowest.", "Beside the open 4f shell of trivalent Ce, Eu or Yb, the gap in r²SCAN usually opens at the 4f levels, and was 4 to 8 times too narrow in our tests on five oxides.", "r²SCAN can choose the wrong magnetic order, or give one to a crystal that really has none.", "The moment on Ce is the spin alone, without the orbital moment, which opposes the spin and is usually larger."], "caution": "Some of these results are doubtful; see the notes after them.", "structure": {"cell": {"a": 9.004, "b": 10.058, "c": 14.372, "alpha": 82.14, "beta": 86.82, "gamma": 89.3}, "sites": [["Ce", "2i", 0.0209, 0.2692, 0.4591], ["Ce", "2i", 0.0826, 0.5804, 0.1668], ["Ce", "2i", 0.1057, 0.8827, 0.8176], ["Ce", "2i", 0.3311, 0.9124, 0.342], ["Ce", "2i", 0.3686, 0.5671, 0.6759], ["Ce", "2i", 0.4472, 0.2376, 0.0009], ["Si", "2i", 0.231, 0.9384, 0.0985], ["Si", "2i", 0.2488, -0.0021, 0.5842], ["Si", "2i", 0.2513, 0.5589, 0.9241], ["Si", "2i", 0.2741, 0.5586, 0.3938], ["S", "2i", 0.0101, 0.8737, 0.1141], ["S", "2i", 0.0152, 0.9934, 0.6232], ["S", "2i", 0.0424, 0.6474, 0.9524], ["S", "2i", 0.0696, 0.6445, 0.7219], ["S", "2i", 0.1063, 0.7003, 0.3456], ["S", "2i", 0.1861, 0.4819, 0.5314], ["S", "2i", 0.2482, 0.1133, 0.1667], ["S", "2i", 0.2568, 0.3858, 0.8521], ["S", "2i", 0.2945, 0.8072, 0.5408], ["S", "2i", 0.2983, 0.4112, 0.3039], ["S", "2i", 0.3084, 0.1316, 0.4632], ["S", "2i", 0.3212, 0.9814, 0.9572], ["S", "2i", 0.3395, 0.4999, 0.0569], ["S", "2i", 0.3557, 0.0256, 0.7061], ["S", "2i", 0.3666, 0.7839, 0.1657], ["S", "2i", 0.3833, 0.7097, 0.8402], ["S", "2i", 0.4809, 0.6539, 0.3943]], "relaxed_in": "r²SCAN", "before_relaxation": {"source": "a measured one from the Crystallography Open Database", "space_group": "P-1", "cell": {"a": 8.958, "b": 10.002, "c": 14.265, "alpha": 82.19, "beta": 86.89, "gamma": 89.51}, "sites": [["Ce", "2i", 0.0225, 0.2687, 0.4591], ["Ce", "2i", 0.0816, 0.5789, 0.1666], ["Ce", "2i", 0.1061, 0.8846, 0.8183], ["Ce", "2i", 0.3303, 0.9135, 0.3421], ["Ce", "2i", 0.372, 0.569, 0.6733], ["Ce", "2i", 0.4467, 0.2395, 0.0006], ["Si", "2i", 0.2311, 0.9382, 0.0987], ["Si", "2i", 0.25, 0, 0.5846], ["Si", "2i", 0.2513, 0.559, 0.9227], ["Si", "2i", 0.2735, 0.5567, 0.3949], ["S", "2i", 0.0097, 0.8719, 0.1133], ["S", "2i", 0.0137, 0.9964, 0.6229], ["S", "2i", 0.0422, 0.6473, 0.9524], ["S", "2i", 0.0718, 0.6453, 0.721], ["S", "2i", 0.1059, 0.7, 0.346], ["S", "2i", 0.1841, 0.4821, 0.5327], ["S", "2i", 0.2477, 0.1134, 0.1681], ["S", "2i", 0.2585, 0.3851, 0.8502], ["S", "2i", 0.2946, 0.8095, 0.5402], ["S", "2i", 0.2972, 0.4107, 0.3047], ["S", "2i", 0.3117, 0.1351, 0.4627], ["S", "2i", 0.3215, 0.9808, 0.9572], ["S", "2i", 0.3407, 0.5015, 0.0567], ["S", "2i", 0.3555, 0.0297, 0.7074], ["S", "2i", 0.3674, 0.7844, 0.1666], ["S", "2i", 0.3855, 0.7114, 0.8395], ["S", "2i", 0.4818, 0.652, 0.3981]]}}, "values": {"formation_energy_eV_per_atom": -1.726, "energy_above_hull_meV_per_atom": 4, "cohesive_energy_eV_per_atom": 5.16, "band_gap_eV": 0.59, "gap_is_direct": false, "least_direct_gap_eV": 0.71, "density_g_per_cm3": 3.86, "volume_Å3_per_atom": 23.84, "magnetic_order": "ferrimagnetic", "kind_of_order_is_decided_in_this_method": false, "net_moment_μB_per_formula_unit": 2.0, "dimensions_of_bonding": 3, "is_polar": false, "nearest_neighbours_Å": {"Si–S": 2.09, "Ce–S": 2.79}, "neighbours": {"Ce1 and Ce2": "9 S at 2.79 to 3.44 Å", "Ce3, Ce4 and Ce6": "8 S at 2.88 to 3.28 Å", "Ce5": "7 S at 2.86 to 3.04 Å", "Si1, Si2, Si3 and Si4": "4 S at 2.09 to 2.15 Å [SiS₄ tetrahedron, angles 102 to 118°]", "S1, S11, S14 and S17": "1 Si at 2.09 to 2.11 Å and 2 Ce at 2.86 to 3.02 Å", "S2": "1 Si at 2.15 Å and 4 Ce at 3.02 to 3.39 Å", "S3, S5, S6, S7, S8, S9, S12, S13, S15 and S16": "1 Si at 2.11 to 2.14 Å and 3 Ce at 2.88 to 3.29 Å", "S4": "4 Ce at 2.79 to 2.95 Å", "S10": "1 Si at 2.10 Å and 3 Ce (1 at 3.04, 1 at 3.16 and 1 at 3.44 Å)"}, "shortest_distances_of_other_pairs_Å": {"Ce–Si": 3.57}, "lowest_mixture_of_other_formulas": [{"formula": "Ce4Si3S12", "space_group": "P2_1/c", "share_of_atoms": 0.704, "formation_energy_eV_per_atom": -1.685, "structure_is_by_analogy": true}, {"formula": "Ce2SiS5", "space_group": "P2_1/c", "share_of_atoms": 0.296, "formation_energy_eV_per_atom": -1.84, "structure_is_from": "the Materials Project"}], "energy_above_that_mixture_meV_per_atom": 4}, "measured": ["Measured at an unlisted temperature: a = 8.958 Å, b = 10.002 Å, c = 14.265 Å, α = 82.19°, β = 86.89° and γ = 89.51° (Gauthier et al., Chemistry of Materials 15, 828, 2003; COD 4002576). The relaxed volume is 1.8% larger. In the measured cell, the relaxed fractional coordinates put every atom within 0.06 Å of its measured place.", "Measured: band gap 2.56 eV (triclinic).", "Measured: density 3.934 g/cm³ (triclinic, calculated from X-ray cell).", "Measured: density 3.934 g/cm³ (triclinic, X-ray density).", "Measured: volume 23.41 Å³/atom (diffraction)."], "notes_on_the_results": {"notes": ["The lowest orders that were compared lie within 1 meV per magnetic atom of each other, so in this method the crystal would order only below about 10 K, if at all, unless other pairs of spins couple more strongly.", "Through its 7 to 9 S, each Ce shares faces with 0 to 2 Ce, edges with 2 to 6 Ce and 2 to 4 Si, and corners with 4 to 8 Ce and 0 to 2 Si. Through their 4 S, Si1 and Si4 each share edges with 5 Ce, and a corner with 1 Ce. Through its 4 S, Si2 shares edges with 4 Ce, and corners with 3 Ce. Through its 4 S, Si3 shares edges with 6 Ce.", "The Ce₄Si₃S₁₂ in the mixture lies 13 meV per atom below a measured form, which is in space group R3c (COD 4002575).", "The relaxed crystal is itself among the listed phases, one from the Materials Project, and the Materials Project or the COD lists a sample in its space group.", "The magnetic order is undecided, since the lowest states are too close to rank with confidence.", "The band gap runs from the top of the valence bands at Γ in the minority spin to the bottom of the conduction bands at Γ in the other. The least direct gap within one spin lies at Γ."]}, "run_times": {"relaxation_and_ground_state": ["The learned potential PET-MAD, first guess at the structure, which DFT may not use (54 atoms): 14 s on 4 vCPUs (Intel Xeon).", "r²SCAN single point (54 atoms, 8 k-points, spin-polarised): 62 min on 16 vCPUs (Intel Xeon).", "r²SCAN single point, 3 runs (54 atoms, 32 k-points, spin-polarised): 44 min to 2.2 h each on 32 vCPUs, summing to 3.8 h.", "r²SCAN relaxation, with its SCF unconverged (54 atoms, 18 k-points, spin-polarised): 8.0 min on 16 vCPUs (AMD EPYC).", "r²SCAN relaxation (54 atoms, 18 k-points, spin-polarised, 9 steps): 2.2 h on 32 vCPUs (Intel Xeon).", "r²SCAN single point, with its SCF unconverged, 3 runs (54 atoms, 32 k-points, spin-polarised): 14 to 32 min each on 16 vCPUs, summing to 72 min.", "r²SCAN single point, 54 runs: from 29 s (54 atoms, 18 k-points, light settings) to 4.4 min (54 atoms, 32 k-points, spin-polarised) on 16 vCPUs (AMD EPYC), summing to 1.9 h.", "r²SCAN single point with band energies, 2 runs (54 atoms, 32 k-points, spin-polarised): 3.4 min (bands at 23 k-points) and 5.8 min (bands at 82 k-points) on 16 vCPUs (AMD EPYC).", "Together these used 262 vCPU-hours."]}}